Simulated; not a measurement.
{"formula": "Fe5Rh", "space_group": "Cmmm", "property": "magnetic ground state among collinear orders", "method": {"name": "r²SCAN", "program": "dft", "known_error": "On metals of V to Ni other than oxides and halides in our tests, it told rightly whether a magnet has a net moment or is an antiferromagnet in 82 of 96, made strong magnets' net moments 14% too large on average, and gave moments to 13 of 22 that have no magnetic order. Its competing phases and elements may have used any of our builds. Put on one zero, their energies agreed within 0.13 meV per atom in nine of ten, but about one magnetic run in fifty ended in another state."}, "notes": ["The moments are spins alone, and a site's is that within a sphere whose radius is about 0.4 of its atom's shortest bond.", "A label such as Fe1 counts that element's sites, in the structure's order.", "Moments that are too large can reverse the polarisation's sign, as they do in iron.", "r²SCAN puts the magnetic metals Cr, Fe and Co too low in energy beside many of their compounds, so one that has been made can seem unstable, most of all where that element is among its competing phases.", "In our tests r²SCAN made most magnetic metals' net moments too large, a few by over half. A weak moment can be several times too large, and even a large one may not be real."], "caution": "Some of these results are doubtful; see the notes after them.", "structure": {"cell": {"a": 4.137, "b": 12.27, "c": 2.912}, "sites": [["Fe", "2a", 0, 0, 0], ["Fe", "4i", 0, 0.329, 0], ["Fe", "4j", 0, 0.1676, 0.5], ["Rh", "2c", 0.5, 0, 0.5]], "relaxed_in": "r²SCAN", "starting_structure": "a calculated one from the Alexandria database"}, "values": {"magnetic_order": "ferromagnetic", "kind_of_order_is_decided_in_this_method": true, "net_moment_μB_per_formula_unit": 14.86, "magnetisation_T": 2.34, "site_moments_μB": {"Fe1": 3.09, "Fe2": 2.99, "Fe3": 2.81, "Rh": 0.92}, "spin_polarisation_at_fermi_level_percent": -53, "list_of_orders": [{"order": "parallel spins", "energy_meV_per_magnetic_atom": 0}, {"order": "spins opposed in all of the Fe2–Fe3 pairs at 2.46 Å, none of the Fe1–Fe3 pairs at 2.52 Å, none of the Fe2–Fe3 pairs at 2.53 Å and all of the Fe3–Fe3 pairs at 2.89 Å", "energy_meV_per_magnetic_atom": 181}, {"order": "spins opposed in none of the Fe2–Fe3 pairs at 2.46 Å, none of the Fe1–Fe3 pairs at 2.52 Å, half of the Fe2–Fe3 pairs at 2.53 Å and half of the Fe3–Fe3 pairs at 2.89 Å", "energy_meV_per_magnetic_atom": 189}]}, "ground_state": {"method": "r²SCAN", "program": "dft", "energy_above_hull_meV_per_atom": 3}, "notes_on_the_results": {"notes": ["By their coarse meshes of k-points, the list's energies can be several meV off.", "The polarisation is averaged over about 0.1 eV, and is negative since it favours the minority spin.", "This is the lowest state found from 27 collinear starts. The list's distances and energies, per Fe, are from rougher runs with fewer k-points, on the structure relaxed from parallel spins. With the two compared states relaxed and with the full k-points, the best other state lies 170 meV per Fe higher. The list leaves out further states, from +214 up.", "The ground state leaves out spin–orbit coupling, which is strong on Rh, and can change or remove the moments, and with them the order and any gap."]}}